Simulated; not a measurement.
{"formula": "WB", "space_group": "I4_1/amd", "property": "dilute substitutional solute", "of": {"solute": "Rh"}, "method": {"name": "r²SCAN supercell, relaxed in a fixed cell and corrected for its strain", "program": "dft", "known_error": "In pure non-magnetic metals, plain r²SCAN missed 22 measured heats of solution by 0.13 eV on average and up to 0.5, 32 changes of volume by 0.6 Å³ and up to 3.8, with transition metals' the worst, and 18 bindings with a vacancy by 0.07 eV and up to 0.2, and all three heats at saturation were 0.3 to 0.7 eV too high; no compound was checked."}, "notes": ["One atom of Rh took the place of one of W or B in a supercell of 72 atoms that repeats every 9.4 Å, and the atoms were relaxed in the fixed cell. Each of two unlike sites was calculated.", "No site between the atoms was calculated. Each relaxation kept its starting symmetry, so a lower form with less would have been missed. Zero-point motion and the entropy of vibrations are left out.", "The values leave out spin–orbit coupling."], "structure": {"origin_choice": 2, "cell": {"a": 3.129, "c": 16.891}, "sites": [["W", "8e", 0, 0.25, 0.0719], ["B", "8e", 0, 0.25, 0.2188]], "relaxed_in": "r²SCAN", "starting_structure": "a measured one from the Crystallography Open Database"}, "values": {"replaces": "W", "heat_of_solution_from_its_element_eV": 0.45, "chemical_potential_of_the_replaced_atom_for_that_heat_from_its_element_eV": -0.41, "heat_of_solution_at_saturation_eV": 0.98, "change_of_volume_Å3_per_solute_atom": -0.3}, "ground_state": {"method": "r²SCAN", "program": "dft", "energy_above_hull_meV_per_atom": 0, "magnetic_order": "none"}, "notes_on_the_results": {"notes": ["Its heat of solution on W is 0.45 eV, counted from fcc Rh (space group Fm-3m). That is for the growth of the host that favours the solute most, with a chemical potential, counted from the element at 0 K, of −0.41 eV for W, in equilibrium with solid WB₂ from our own calculations. It would be 2.64 eV on B, in the growth that favours each. So those differences aren't site preferences. In a growth in which the host is poorest in W, the Rh prefers the site of W to that of B by 2.56 eV. In a growth in which the host is poorest in B, the Rh prefers the site of W to that of B by 1.81 eV. At saturation the heat on W is 0.98 eV, with chemical potentials, counted from the elements at 0 K, of −0.31 eV for Rh and −0.20 eV for W, in equilibrium with solid RhB from the Materials Project. The higher that is, the less dissolves.", "Relaxing moves the nearest atoms: 7 B by under 0.01 Å on average. By the cell's stress and the host's bulk modulus, each atom of Rh would shrink the crystal by 0.3 Å³, or 3% of a mean atom's volume. The Rh has next to no moment."]}, "run_times": {"this_property": ["Choice of a supercell: 2 s on 16 vCPUs (Intel Xeon).", "r²SCAN single point, 7 runs: from 26 s (8 atoms, 1,800 k-points) to 2.2 min (72 atoms, 200 k-points) on 16 vCPUs (AMD EPYC), summing to 8.1 min.", "r²SCAN relaxation in a fixed cell, 4 runs (72 atoms, 3×3×3 k-mesh): from 38 s (4 steps) to 58 s (6 steps) on 16 vCPUs (AMD EPYC), summing to 3.1 min.", "Together these used 3.0 vCPU-hours.", "Its runs, timed or not, include those on the perfect crystal, but not any shared ones behind its elements' energies and its competing phases."]}}